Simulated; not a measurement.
{"formula": "NbS3", "space_group": "P-1", "property": "lattice thermal conductivity", "of": {"temperature_K": 300}, "method": {"name": "the phonons' Boltzmann equation with three-phonon, four-phonon and isotope scattering, and wave-like tunnelling between branches, on forces from r²SCAN+rVV10", "program": "The DFT code, phono3py 4.13 and FourPhonon 1.3, with our own scripts for the force constants", "known_error": "In our test of r²SCAN+rVV10 near 300 K on 14 crystals of layers or chains, and none of molecules, it was typically a factor of 1.4 from the measured value, and mostly too high."}, "notes": ["The conductivity is a mean over directions, for the perfect lattice as it is at 0 K, whether or not that survives to this temperature.", "The force constants were fitted to the forces in 142 randomly displaced supercells, with Born charges found by perturbation theory with r²SCAN.", "Across weak bonds the value is the least sure: in three layered crystals, other random supercells moved it by 11 to 24%, and the ratio of the best direction to the worst by up to 37%.", "The strongest bonds set the cubic forces' share, which says little of a loosely held atom.", "The carriers' medians are weighted by the heat that each mode carries, and that of the free path needn't be the product of the other two. These medians follow whichever modes still carry the heat, so more scattering can raise them.", "The carriers' speed along a direction is only its part that way, and the figures that name no direction are of the mean.", "Branches are counted from the lowest at each wavevector.", "The phonons' mesh has 495 wavevectors, and a listed mode's share of the heat is that of all its equivalent wavevectors together. The modes nearest Γ also stand for the longer waves that the mesh misses, so their shares, and those of the lowest frequencies, depend on the mesh.", "Tunnelling between branches is in the conductivity, and is left out of the shares of the heat and of the medians.", "The grains' walls are taken to scatter every phonon. The values by axis within one grain have the bulk crystal's tunnelling.", "An element's sites are numbered in the order in which the structure lists them.", "Wavevectors q are in the reciprocal axes of the conventional cell."], "caution": "The crystal's structure or ground state is in some doubt; see the notes after the results.", "structure": {"cell": {"a": 4.995, "b": 6.755, "c": 9.184, "alpha": 90.07, "beta": 97.19, "gamma": 90.02}, "sites": [["Nb", "2i", 0.2137, 0.0973, 0.3447], ["Nb", "2i", 0.2166, 0.6492, 0.3537], ["S", "2i", 0.0244, 0.6229, 0.8127], ["S", "2i", 0.0352, 0.133, 0.837], ["S", "2i", 0.26, 0.3661, 0.544], ["S", "2i", 0.2651, 0.8856, 0.5633], ["S", "2i", 0.3661, 0.8678, 0.1564], ["S", "2i", 0.3779, 0.3764, 0.1857]], "relaxed_in": "r²SCAN+rVV10", "starting_structure": "a calculated one from the Materials Project"}, "values": {"conductivity_W_per_m_K": 13, "conductivity_by_axis_W_per_m_K": {"a": 15, "b": 21, "c": 1.8}, "principal_conductivities_W_per_m_K": [1.7, 15, 21], "isotopically_pure_conductivity_W_per_m_K": 13, "conductivity_in_100_nm_grains_W_per_m_K": 7.2, "conductivity_by_axis_within_one_100_nm_grain_W_per_m_K": {"a": 9.2, "b": 12, "c": 0.79}, "frequency_below_which_heat_is_carried_in_100_nm_grains_cm-1": {"50%": 89, "90%": 155}, "percent_of_heat_by_the_lowest_three_branches_in_100_nm_grains": 61, "lattice_thermal_diffusivity_mm2_per_s": 6.8, "isochoric_heat_capacity_MJ_per_m3_K": 1.85, "heat_carriers": {"median_free_path_nm": 54, "median_speed_km_per_s": 2.9, "median_lifetime_ps": 17, "percent_of_heat_capacity_that_carries_half_the_heat": 2.0}, "heat_carriers_along_the_best_direction": {"median_speed_km_per_s": 2.8, "median_lifetime_ps": 17, "percent_of_heat_capacity_that_carries_half_the_heat": 1.2}, "heat_carriers_along_the_worst_direction": {"median_speed_km_per_s": 1.5, "median_lifetime_ps": 67, "percent_of_heat_capacity_that_carries_half_the_heat": 0.07}, "frequency_below_which_heat_is_carried_cm-1": {"50%": 67, "90%": 139}, "percent_of_heat_by_frequency_cm-1": {"0 to 20": 9, "20 to 40": 16, "40 to 60": 21, "60 to 80": 13, "80 to 100": 15, "100 to 120": 10, "120 to 140": 5, "140 to 160": 5, "over 160": 5}, "percent_of_heat_by_branch": {"1": 25, "2": 25, "3": 25, "4": 4, "5": 3, "6": 3, "7 to 48": 15}, "modes_that_carry_the_most_heat": [{"branch": 3, "at": "q = (0, 1/9, 0)", "equivalent_wavevectors": 2, "frequency_cm-1": 37, "speed_km_per_s": 6.6, "lifetime_ps": 91, "percent_of_heat": 2.7}, {"branch": 2, "at": "q = (1/11, 0, 0)", "equivalent_wavevectors": 2, "frequency_cm-1": 17, "speed_km_per_s": 2.8, "lifetime_ps": 400, "percent_of_heat": 2.4}, {"branch": 2, "at": "q = (0, 1/9, 0)", "equivalent_wavevectors": 2, "frequency_cm-1": 16, "speed_km_per_s": 2.9, "lifetime_ps": 350, "percent_of_heat": 2.0}, {"branch": 3, "at": "q = (0, 1/9, 1/5)", "equivalent_wavevectors": 2, "frequency_cm-1": 41, "speed_km_per_s": 5.6, "lifetime_ps": 54, "percent_of_heat": 1.3}, {"branch": 3, "at": "q = (1/11, −1/9, 0)", "equivalent_wavevectors": 2, "frequency_cm-1": 45, "speed_km_per_s": 5.4, "lifetime_ps": 59, "percent_of_heat": 1.2}, {"branch": 1, "at": "q = (0, 1/9, 1/5)", "equivalent_wavevectors": 2, "frequency_cm-1": 20, "speed_km_per_s": 2.6, "lifetime_ps": 230, "percent_of_heat": 1.1}, {"branch": 3, "at": "q = (0, 1/9, −1/5)", "equivalent_wavevectors": 2, "frequency_cm-1": 41, "speed_km_per_s": 5.7, "lifetime_ps": 44, "percent_of_heat": 1.1}, {"branch": 3, "at": "q = (1/11, 1/9, 0)", "equivalent_wavevectors": 2, "frequency_cm-1": 45, "speed_km_per_s": 5.4, "lifetime_ps": 53, "percent_of_heat": 1.0}], "heat_capacity_weighted_anharmonic_linewidth_percent_of_frequency": 0.79, "cubic_forces_at_classical_thermal_displacements_percent_of_harmonic": 15, "four_phonon_percent_of_heat_carrying_phonons_scattering": 11, "tunnelling_percent_of_conductivity": 1}, "ground_state": {"method": "r²SCAN+rVV10", "program": "dft", "energy_above_hull_meV_per_atom": 21, "magnetic_order": "none"}, "notes_on_the_results": {"notes": ["The direction of the lowest principal value lies 1° from the normal to a and b.", "The conductivity would be 20% higher without four-phonon scattering, and 2% lower in the relaxation-time approximation.", "Our own correction for the longest sound waves, which phono3py's mesh samples poorly, gives 9% of the conductivity.", "By the fitted force constants, the lowest optical mode at Γ is 67 cm⁻¹, with 98% of its kinetic energy on S (47% on S5 and 42% on S2); and the lowest mode of the waves that double the cell, at q = (0, 0, 1/2), is 18 cm⁻¹, moving the atoms mostly along a, with 51% of its kinetic energy on Nb (26% on Nb2 and 25% on Nb1) and 49% on S. Under 40 cm⁻¹ the fit can be off by tens of cm⁻¹, and can hide a weak instability.", "A separate calculation of its harmonic spectrum, by frozen waves, found no imaginary mode at its own wavevectors.", "The remaining notes are on the crystal's structure and ground state.", "The crystal lies 21 meV per atom above another structure of this formula, one from the Materials Project in space group P2_1/m.", "In r²SCAN+rVV10, a gap as narrow as this crystal's is often half the real one, or less."]}, "run_times": {"this_property": ["Drawing of randomly displaced supercells: 2 s on 4 vCPUs (AMD EPYC).", "r²SCAN+rVV10 single point, 146 runs: from 14 s (48 atoms, 18 k-points) to 1.7 min (80 atoms, 40 k-points) on 16 vCPUs (AMD EPYC), summing to 81 min.", "r²SCAN DFPT permittivity and Born charges with their ground state (16 atoms, 128 k-points, further k-points of its own for the field's response): 6.7 min on 16 vCPUs (Intel Xeon).", "phono3py and FourPhonon, phonon Boltzmann transport with three-phonon scattering and randomly sampled four-phonon processes, after a fit of force constants to given forces (16 atoms, 495 three-phonon q-points): 10 min on 16 vCPUs (Intel Xeon).", "Together these used 26 vCPU-hours."]}}